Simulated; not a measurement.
{"formula": "Ga2O3", "space_group": "R-3c", "property": "point defect", "of": {"defect": "Mg on Ga's site"}, "method": {"name": "DD-RSH-CAM supercell at one k-point, with the atoms relaxed from where r²SCAN left them after a search in PBEsol, and corrected for its size, with r²SCAN's changes of energy in a larger supercell of 190 atoms", "program": "VASP 6.6.1, with our DFT code for the band gap and the permittivities, and pydefect 0.10.1 for the correction", "known_error": "Four deep acceptors' levels were 0.4 to 1.2 eV deeper than measured; those tests had no larger supercell and no relaxation in the hybrid."}, "notes": ["Charges from +1 to −1 were calculated, in a supercell of 80 atoms whose images lie 10.0 Å apart. There, at one mean-value k-point, away from Γ, VASP relaxed 14 defect structures with PBEsol, and then, with r²SCAN, the best at each charge that the defect held. A relaxation stops, often at its first step in the second functional, once it is predicted to gain under 4 meV more in the first or 8 meV in the second, and that gain is counted. One that runs out of steps may have up to 50 meV left. The size correction (after Kumagai and Oba) uses a static permittivity of 12.3 to 18.0 by axis.", "This Mg has no valence electron left to give once the defect's charge is −1, so at +1 the further holes are on the host's atoms, some of which may have formed a new bond. Only the nearest neighbours are listed, so longer bonds may be left out.", "The remaining notes are on the crystal's structure and ground state.", "The measured crystal that matches it was made under high pressure, and may be only metastable at normal pressure.", "A real form can lie above another if it is made at high pressure or temperature. DFT can also misrank two forms, as r²SCAN puts rutile above anatase, and hcp Co above bcc.", "The gap in r²SCAN is typically 20 to 30% too narrow, by our tests."], "caution": "Some of these results are doubtful; see the notes after them.", "structure": {"cell": {"a": 4.985, "c": 13.441}, "sites": [["Ga", "12c", 0, 0, 0.1446], ["O", "18e", 0.3036, 0, 0.25]], "relaxed_in": "r²SCAN", "starting_structure": "a measured one from the Crystallography Open Database"}, "values": {"host_band_gap_eV": 5.88, "stable_charges": [1, 0, -1], "transition_levels": [{"charges": "+1/0", "above_valence_band_eV": 1.72, "below_conduction_band_eV": 4.16}, {"charges": "0/-1", "above_valence_band_eV": 1.81, "below_conduction_band_eV": 4.07}], "capture_of_a_carrier": {"charge_before": 0, "captures": "electron", "zero_phonon_line_eV": 4.07, "relaxation_energy_eV": 1.64, "mean_phonon_energy_meV": 53, "huang_rhys_factor": 30.6, "classical_barrier_to_nonradiative_capture_eV": 0.91, "emission_peak_if_radiative_eV": 2.43, "emission_width_at_300_K_eV": 0.79}}, "measured": ["Measured on Ga2O3 (β, C2/m): defect level above the valence band 1.05 eV (for Mg, acceptor, peak specific to Mg doping, approximate, PICTS)."], "ground_state": {"method": "r²SCAN", "program": "our DFT code", "energy_above_hull_meV_per_atom": 18, "magnetic_order": "none"}, "notes_on_the_results": {"notes": ["VASP then relaxed the perfect cell and four of the defect's structures in DD-RSH-CAM, on the same lattice. The perfect cell's atoms hardly moved. The valence-band top is the perfect cell's highest level, moved by r²SCAN's step from its k-point to the true top, and the gap of 5.9 eV is DD-RSH-CAM's by our DFT code. DD-RSH-CAM's share of exact exchange falls from 100% at short range to 25% at long range, which is the inverse of the crystal's electronic permittivity, and is half way between at 0.3 Å.", "With r²SCAN, VASP also relaxed the states that are stable or nearly so in a larger supercell, of 190 atoms whose images lie 13.3 Å apart, and corrected them likewise. That changed their energies by +0.07 eV at +1, −0.01 eV at 0 and −0.01 eV at −1. DD-RSH-CAM wasn't run in that cell, and its energies at those charges are given the same changes.", "As the Fermi level rises through the gap, the defect's charge goes from +1 to 0, then −1. (+1/0) lies 1.72 eV above the valence-band top and 4.16 eV below the conduction-band bottom. (0/−1) lies 1.81 eV above the valence-band top and 4.07 eV below the conduction-band bottom.", "Counting from the valence-band top, the study from r²SCAN's energies, in HSE06's gap of 4.6 eV, has (+1/0) unsettled at 0.46 eV; (0/−1) at 1.02 eV. That puts (0/−1) 3.60 eV below HSE06's conduction-band bottom. That study's energy at a charge of 0 isn't plain r²SCAN's, whose self-interaction tends to spread a carrier. The trapped hole's energy is taken from its orbital, as calculated in the same structure without that carrier.", "At a charge of −1, it has 6 O at 2.00 to 2.13 Å, where Ga had 6 O at 1.92 to 2.07 Å. At a charge of 0, with one unpaired electron and 81% of the atoms' spin on one O, it has 6 O at 1.99 to 2.11 Å, where Ga had 6 O at 1.92 to 2.07 Å. At a charge of +1, it has 6 O at 1.91 to 2.24 Å, where Ga had 6 O at 1.92 to 2.07 Å, and one O atom has moved 0.9 Å off its site.", "The defect's own relaxation in DD-RSH-CAM gained 0.06 eV at +1, 0.95 eV at 0 and 0.01 eV at −1. With self-interaction taken out, the study in r²SCAN traps a hole 1.02 eV from the valence-band top, at a charge of 0. Methods can differ by half an eV or more on such a carrier, even on one structure.", "At a charge of 0 the defect can capture an electron from the conduction-band bottom, which frees 4.07 eV. The atoms then move, by 2.9 amu^½ Å in mass-weighted distance, and give 1.64 eV to phonons, so the emission peaks at 2.43 eV. Of that relaxation, 0.39 eV is the correction for the cell's size, mostly for the ions' polarisation beyond it. The motion and its forces are only those within the cell. By the forces that set off that motion, the phonons' mean energy is 53 meV, and so the Huang–Rhys factor is 31. That makes the band 0.70 eV wide at half its height in the cold, and 0.79 eV at 300 K. The two states' parabolas cross 0.91 eV up, which is the classical barrier to capture without light. Any error in DD-RSH-CAM's gap passes into these energies. Stiff modes rule the phonons' mean energy, so the Huang–Rhys factor is a lower bound. This hybrid's light wasn't checked against measurement.", "The charge 0 is stable by only 0.05 eV, which is within this method's error, so it may not be stable at all. In the study in r²SCAN, the last hole at a charge of +1 is bound hardly more deeply, if at all, than one that traps itself in the perfect crystal, which gains 0.56 eV with its self-interaction avoided. So it may belong or pass to the host, and that charge may not be stable. In our tests on nine oxides of Zn, Cd or main-group metals, DD-RSH-CAM's gap was always wider than the measured one, by 0.7 eV on average. So this gap may be too wide, and levels may lie nearer one edge or both than is given.", "The remaining notes are on the crystal's structure and ground state.", "The crystal lies 18 meV per atom above another structure of this formula, a measured one (COD 2004987) in space group C2/m."]}, "run_times": {"this_property": ["Our DFT code, r²SCAN DFPT permittivity and Born charges with their ground state (10 atoms, 98 k-points, 98-point k-mesh for the density and further k-points of its own for the field's response): 13 s on 4 vCPUs (Intel Xeon 6975P-C).", "Our DFT code, RPA@r²SCAN dielectric matrix at one q-point with its ground state (10 atoms, 9 k-points, 865 empty bands, 150 eV screening cutoff): 9 s on 4 vCPUs (AMD EPYC).", "Our DFT code, DD-RSH-CAM single point (10 atoms, 4×4×4 k-mesh): 12 s on 16 vCPUs (AMD EPYC).", "Our DFT code, DD-RSH-CAM's screened stand-in single point with band energies (10 atoms, 4×4×4 k-mesh, bands at 1 k-point): 17 s on 16 vCPUs (AMD EPYC).", "Our DFT code, r²SCAN single point (10 atoms, 98 k-points): 4 s on 4 vCPUs (AMD EPYC).", "Our DFT code, HSE06 single point with band energies (10 atoms, 4×4×4 k-mesh, bands at 1 k-point): 14 s on 16 vCPUs (AMD EPYC).", "Our DFT code, r²SCAN single point with band energies (10 atoms, 6×6×6 k-mesh, bands at 4 k-points): 6 s on 4 vCPUs (AMD EPYC).", "Our DFT code, r²SCAN DFPT Γ-point phonons, permittivity and Born charges with their ground state (10 atoms, 98 k-points, 98-point k-mesh for the density and further k-points of its own for the field's response): 11 s on 16 vCPUs (AMD EPYC).", "pydefect, finite-size charge corrections, 24 runs: 2 to 3 s each on 4 vCPUs (AMD EPYC), summing to 56 s.", "Its runs, timed or not, include those on the perfect crystal, and the semilocal search for the defect's structures."]}}